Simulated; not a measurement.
{"formula": "Ta3AsTe3", "space_group": "P6_3/m", "property": "Bader charges", "method": {"name": "r²SCAN, with Bader's analysis of the density", "program": "our DFT code", "known_error": "In our tests on over 100 crystals, our DFT code's and VASP's mean charges of an element differed by 0.01 e in the median, and by about 0.3 e at most, in perchlorates, where our DFT code's match a calculation with all the electrons."}, "notes": ["A Bader charge is not an oxidation state: in a salt it's usually smaller, and in an alloy it also counts how the atoms share the space.", "Our own script averages the atoms' charges, and gives any maximum of the density on a bond between two like atoms of a non-metal or metalloid to those atoms.", "Electrons between the atoms, as in an electride, count as an atom's unless the density has a maximum there.", "The values leave out spin–orbit coupling."], "structure": {"cell": {"a": 10.44, "c": 3.543}, "sites": [["Ta", "6h", 0.5048, 0.1225, 0.25], ["As", "2c", "1/3", "2/3", 0.25], ["Te", "6h", 0.3264, 0.2748, 0.25]], "relaxed_in": "r²SCAN", "starting_structure": "a calculated one, made by putting other elements into a structure from the Materials Project or the Crystallography Open Database and relaxing it with the learned potential PET-OMat"}, "values": {"mean_charges_e": {"Ta": 1.12, "As": -1.31, "Te": -0.68}, "mean_basin_volumes_Å3": {"Ta": 15.7, "As": 21.6, "Te": 31.6}}, "ground_state": {"method": "r²SCAN", "program": "our DFT code", "energy_above_hull_meV_per_atom": 28, "magnetic_order": "none"}, "notes_on_the_results": {"notes": ["The basins leave out 2% of the cell, where the density is under 0.001 electrons per bohr³."]}, "run_times": {"this_property": ["Our DFT code, r²SCAN single point with Bader charges (14 atoms, 350 k-points): 16 s on 16 vCPUs (AMD EPYC)."]}}